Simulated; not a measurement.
{"formula": "Ta4NbRh", "space_group": "Cmmm", "property": "electric field gradients and quadrupole couplings", "method": {"name": "r²SCAN", "program": "dft", "known_error": "In our tests on 74 crystals, 83 quadrupole couplings of various elements lay typically 10% from the measured ones, and within 25% four times in five, though small ones can be far off."}, "notes": ["The gradients are for atoms at rest. Vzz is the tensor's principal value of largest size. A coupling is the size of eQVzz/h, for the isotope's tabulated quadrupole moment Q (Stone, IAEA, INDC(NDS)-0833, 2021). A site's number counts its element's sites in the structure's order.", "Spin–orbit coupling is left out, which can move the gradients at and beside Ta. In our tests it moved some heavy elements' by next to nothing, and Bi's in Bi₂Se₃ by over half."], "caution": "Some of these results are doubtful; see the notes after them.", "values": {"sites": {"Ta1": {"Vzz_1e21_V_per_m2": 1.37, "asymmetry": 0.02, "isotope": "181Ta", "quadrupole_coupling_size_MHz": 105, "highest_NQR_line_MHz": 22.6}, "Ta2": {"Vzz_1e21_V_per_m2": 9.99, "asymmetry": 0.36, "isotope": "181Ta", "quadrupole_coupling_size_MHz": 766, "highest_NQR_line_MHz": 162}, "Nb": {"Vzz_1e21_V_per_m2": -9.65, "asymmetry": 0.04, "Vzz_axis": "along b", "isotope": "93Nb", "quadrupole_coupling_size_MHz": 74.7, "highest_NQR_line_MHz": 12.4}, "Rh": {"Vzz_1e21_V_per_m2": 6.13, "asymmetry": 0.58}}}, "structure": {"cell": {"a": 4.555, "b": 9.889, "c": 4.564}, "sites": [["Ta", "4i", 0, 0.3353, 0], ["Ta", "4j", 0, 0.1622, 0.5], ["Nb", "2a", 0, 0, 0], ["Rh", "2c", 0.5, 0, 0.5]], "relaxed_in": "r²SCAN", "starting_structure": "a calculated one from the Alexandria database"}, "ground_state": {"method": "r²SCAN", "program": "dft", "energy_above_hull_meV_per_atom": 9, "magnetic_order": "none"}, "notes_on_the_results": {"notes": ["By Löwdin's projections, Nb's d orbitals hold 4.65 electrons, and dxy + dx²−y² − (dxz + dyz)/2 − dz² is +0.02, with z along the axis of Vzz. These counts move charge from anions to cations, so they compare only between sites with like neighbours, and to about 0.03 electron. A positive imbalance makes Vzz more positive, but uneven p orbitals, which aren't counted, often outweigh it.", "At Ta1, Ta2 and Rh, a coarser mesh of k-points may change the gradient by up to a quarter, or by 0.04 × 10²¹ V/m² where it is small."]}, "run_times": {"this_property": ["r²SCAN single point with electric field gradients (6 atoms, 3,888 k-points): 22 s on 16 vCPUs (AMD EPYC).", "r²SCAN single point with electric field gradients (6 atoms, 1,890 k-points): 30 s on 4 vCPUs (AMD EPYC).", "r²SCAN single point (6 atoms, 864 k-points): 27 s on 4 vCPUs (AMD EPYC).", "Together these used 9.7 vCPU-minutes."]}}